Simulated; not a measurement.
{"formula": "Sr3Mg2Al7", "space_group": "R-3m", "property": "plasma frequency and Fermi velocity", "method": {"name": "r²SCAN", "program": "The DFT code and BoltzTraP2 26.3.1", "known_error": "In our tests on 28 metals, its plasma frequencies missed the measured ones by 13% in the median and were mostly too high, most of all in the magnets Fe and FeSn, at 1.7 and 2.6 times the measured."}, "notes": ["BoltzTraP2 interpolated the bands from 663 irreducible k-points. The sums over the Fermi surface are at 300 K, without spin–orbit coupling. The plasma frequency is Drude's, unscreened. All electrons are taken to have one mean free path λ, which isn't calculated. Correlations that make electrons heavier are left out."], "structure": {"cell": {"a": 5.87, "c": 27.824}, "sites": [["Sr", "3a", 0, 0, 0], ["Sr", "6c", 0, 0, 0.1418], ["Mg", "6c", 0, 0, 0.3346], ["Al", "3b", 0, 0, 0.5], ["Al", "18h", 0.1643, 0.8357, 0.2491]], "relaxed_in": "r²SCAN", "starting_structure": "a calculated one from the Alexandria database"}, "values": {"plasma_frequency_eV": 4.65, "rms_fermi_velocity_1e5_m_per_s": 7.17, "resistivity_times_mean_free_path_1e-16_ohm_m2": 17.0, "lowest_plasma_frequency_eV": 3.87, "highest_plasma_frequency_eV": 5.0, "resistivity_times_mean_free_path_along_best_axis_1e-16_ohm_m2": 14.7, "resistivity_times_mean_free_path_along_worst_axis_1e-16_ohm_m2": 25.0}, "ground_state": {"method": "r²SCAN", "program": "dft", "energy_above_hull_meV_per_atom": 13, "magnetic_order": "none"}, "notes_on_the_results": {"notes": ["The plasma frequency is 5.00 eV in the ab plane and 3.87 along c, with a root mean square of 4.65. On their own k-mesh, these sums have 0.37 states per eV and atom at the Fermi level.", "The resistivity times λ is 14.7 × 10⁻¹⁶ Ω m² in the ab plane and 25.0 along c, with a harmonic mean of 17.0."]}, "run_times": {"this_property": ["r²SCAN single point with band energies (12 atoms, 196 k-points, bands at 35 k-points): 14 s on 4 vCPUs (AMD EPYC).", "r²SCAN single point with band energies, 6 runs (12 atoms, 196 k-points): from 8 s (bands at 98 k-points) to 17 s (bands at 663 k-points) on 16 vCPUs (AMD EPYC), summing to 77 s.", "BoltzTraP2, band interpolation and Boltzmann transport, 4 runs (12 atoms): from 4 s (6 bands, 35 irreducible k-points) to 9 s (7 bands, 663 irreducible k-points) on 4 vCPUs (AMD EPYC), summing to 25 s.", "Together these used 23 vCPU-minutes."]}}